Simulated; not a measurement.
{"material": "amorphous Zn₀.₉Al₀.₁O₁.₀₅ on 4H-SiC", "family": "amorphous insulators on GaN and silicon carbide", "design": {"channel": "4H-SiC", "host": "Zn", "guest": "Al", "share": 0.1, "nitrogen": 0}, "what": "one cell of amorphous Zn₀.₉Al₀.₁O₁.₀₅", "formula": "Al6Zn58O67", "method": "Quenched from the melt with the learned potential PET-MAD, which also gave the vibrations, and relaxed with its cell in r²SCAN (our DFT code). The gap with vibrations is from one snapshot, so its difference from the gap at rest is noisy. A gap is at Γ. It passes over one filled level for every 20 anions, and up to as many empty ones that are spread over fewer than ten atoms. The optical permittivity is from r²SCAN in VASP.", "check_against_measurements": {"summary": "Barriers for holes were compared with 18 photoemission values from three groups, mostly of simple oxides on GaN. A change of insulator within one group's values was 0.63 eV off, against 1.03 eV for predicting no change, but among the metal oxides alone it was hardly better than predicting no change. Barriers for electrons failed the same check (1.6 eV off, no better than no change), and oxynitrides, the interface's own dipole and the other properties are unchecked.", "properties": {"barrier for holes": {"bar": "missed, with an error in a change of 0.63 eV, where 0.5 was allowed and predicting no change gives 1.03", "least_change_taken_as_resolved": "0.65 eV"}}, "failed": {"barrier for electrons": "an error in a change of 1.63 eV, against a bar of 0.50 and 1.60 for predicting no change"}}, "known_limit": "Against 12 measured cases on GaN and SiC, ten of this method's conduction edges were within about 0.8 eV, as often high as low. MgO's was about 3 eV too low, and that of an oxide of Al and Ti 1.5 eV too high. So a change in the barrier for electrons between insulators was no better than predicting none.", "caveats": ["By our own rule, a cell is partly crystallised if its cations' strongest Bragg peak is over half a perfect crystal's. Glassy ones have 0.15 to 0.4 of it, and some lie between.", "The hybrid's gaps of these glasses can miss those of real films by about 2 eV either way. Silica's is 9.9 eV against a measured 8.9 (Afanas'ev and Stesmans, 2000), and MgO's barriers on GaN are 2.3 eV for holes and 0.1 for electrons, against a measured 1.2 and 2.8 (Supardan and colleagues, 2019)."], "quench_ps": 15.0, "partly_crystallised": false, "density_g_cm3": 5.103, "optical_permittivity_zz": 3.994, "gap_ev": {"r2scan": 1.53, "hse06": 2.762, "dielectric_dependent_pbe0": 3.488, "dielectric_dependent_pbe0_with_vibrations": 3.323}, "cations": {"Al": {"anions_around": 4.0, "median_bond_angstrom": 1.751}, "Zn": {"anions_around": 3.948, "median_bond_angstrom": 1.988}}, "largest_force_left_ev_angstrom": 0.016, "structure_from_learned_potential": {"lattice_angstrom": [[11.847, 0.0, 0.0], [0.0, 11.847, 0.0], [0.0, 0.0, 11.847]], "sites_fractional": [["O", 0.9305, 0.8059, 0.237], ["Zn", 0.0446, 0.357, 0.7016], ["Zn", 0.2371, 0.1886, 0.9081], ["O", 0.9047, 0.6333, 0.3997], ["Zn", 0.8554, 0.6525, 0.2428], ["O", 0.1655, 0.8133, 0.3346], ["Zn", 0.9912, 0.549, 0.51], ["O", 0.7099, 0.0636, 0.9247], ["Zn", 0.3943, 0.6105, 0.011], ["O", 0.8997, 0.8478, 0.4955], ["O", 0.638, 0.7455, 0.4435], ["Zn", 0.2359, 0.4645, 0.8492], ["O", 0.0122, 0.1643, 0.9817], ["O", 0.3184, 0.9746, 0.7183], ["Zn", 0.3579, 0.4387, 0.6086], ["Zn", 0.8902, 0.9203, 0.3443], ["O", 0.1346, 0.826, 0.0447], ["O", 0.2138, 0.2042, 0.3521], ["O", 0.0568, 0.9791, 0.6811], ["Zn", 0.5014, 0.823, 0.4799], ["O", 0.6667, 0.9281, 0.6337], ["Zn", 0.426, 0.0563, 0.8003], ["O", 0.0621, 0.444, 0.4092], ["Zn", 0.0081, 0.8255, 0.624], ["O", 0.762, 0.0103, 0.388], ["O", 0.7502, 0.5255, 0.8461], ["Zn", 0.2264, 0.8229, 0.1787], ["Zn", 0.5732, 0.0629, 0.569], ["Zn", 0.078, 0.0132, 0.0302], ["O", 0.2087, 0.4231, 0.2339], ["O", 0.2783, 0.3882, 0.4823], ["Zn", 0.3218, 0.9497, 0.9966], ["Zn", 0.7395, 0.6647, 0.9297], ["Zn", 0.1191, 0.6221, 0.7139], ["Zn", 0.0693, 0.0822, 0.5598], ["Zn", 0.323, 0.091, 0.4079], ["O", 0.5085, 0.2008, 0.065], ["O", 0.3535, 0.7858, 0.5766], ["Zn", 0.5822, 0.507, 0.7926], ["Zn", 0.0366, 0.4207, 0.2453], ["O", 0.2215, 0.9987, 0.4944], ["Zn", 0.6921, 0.0239, 0.7698], ["Zn", 0.0086, 0.5524, 0.0052], ["Zn", 0.9275, 0.9865, 0.7854], ["O", 0.4417, 0.1068, 0.3014], ["Zn", 0.1439, 0.1971, 0.1957], ["O", 0.2721, 0.5447, 0.7046], ["O", 0.9164, 0.3195, 0.8232], ["O", 0.6615, 0.4488, 0.1681], ["Al", 0.609, 0.5859, 0.1342], ["O", 0.4691, 0.9535, 0.9307], ["O", 0.3866, 0.2112, 0.851], ["O", 0.0001, 0.0391, 0.415], ["O", 0.7591, 0.6461, 0.6289], ["Zn", 0.9564, 0.1213, 0.2874], ["O", 0.9371, 0.53, 0.1683], ["Al", 0.5446, 0.209, 0.3467], ["Zn", 0.2097, 0.5098, 0.3819], ["Zn", 0.4646, 0.9476, 0.2388], ["Zn", 0.4499, 0.3225, 0.9619], ["Zn", 0.2223, 0.3983, 0.0758], ["Al", 0.3289, 0.9351, 0.5806], ["Al", 0.0278, 0.298, 0.9211], ["O", 0.5889, 0.362, 0.8776], ["O", 0.6725, 0.7984, 0.8693], ["Zn", 0.3764, 0.6792, 0.7163], ["Zn", 0.6285, 0.3495, 0.5564], ["O", 0.5319, 0.6357, 0.7042], ["Zn", 0.1344, 0.974, 0.3418], ["O", 0.0574, 0.3968, 0.0279], ["O", 0.5821, 0.2045, 0.4881], ["Zn", 0.2018, 0.7297, 0.9276], ["Zn", 0.6329, 0.7901, 0.2817], ["O", 0.3645, 0.7249, 0.882], ["O", 0.8353, 0.0801, 0.6843], ["O", 0.5003, 0.3975, 0.6628], ["Zn", 0.0211, 0.75, 0.3844], ["Zn", 0.7581, 0.3628, 0.8843], ["Al", 0.3923, 0.6753, 0.2661], ["Zn", 0.5197, 0.2679, 0.7549], ["O", 0.314, 0.6252, 0.3805], ["O", 0.042, 0.241, 0.5884], ["O", 0.0936, 0.6987, 0.5476], ["Zn", 0.9636, 0.7689, 0.8587], ["Zn", 0.8249, 0.5111, 0.6965], ["O", 0.9962, 0.5103, 0.6687], ["O", 0.4483, 0.9804, 0.504], ["Zn", 0.5673, 0.0682, 0.9922], ["O", 0.6602, 0.1883, 0.2569], ["Zn", 0.8988, 0.2059, 0.0896], ["O", 0.6246, 0.9434, 0.2037], ["O", 0.3448, 0.4517, 0.9769], ["Zn", 0.85, 0.2372, 0.6827], ["Zn", 0.8009, 0.9783, 0.5487], ["O", 0.1159, 0.7788, 0.7864], ["O", 0.4981, 0.5815, 0.2312], ["Zn", 0.8189, 0.4358, 0.1294], ["O", 0.0878, 0.0396, 0.195], ["Zn", 0.3198, 0.3334, 0.325], ["O", 0.9861, 0.2643, 0.2221], ["O", 0.3273, 0.9704, 0.1552], ["Zn", 0.375, 0.1445, 0.1498], ["O", 0.2023, 0.0266, 0.9199], ["O", 0.4571, 0.8027, 0.3139], ["Zn", 0.7209, 0.7846, 0.7133], ["Zn", 0.9755, 0.8044, 0.0825], ["Zn", 0.7946, 0.7195, 0.4885], ["O", 0.4758, 0.3306, 0.2994], ["O", 0.7088, 0.6837, 0.184], ["O", 0.8821, 0.8305, 0.7356], ["O", 0.836, 0.0636, 0.1661], ["O", 0.56, 0.1156, 0.725], ["O", 0.7824, 0.306, 0.0413], ["O", 0.1503, 0.3158, 0.8311], ["Zn", 0.5617, 0.4658, 0.3256], ["Zn", 0.6076, 0.6067, 0.5617], ["O", 0.761, 0.3627, 0.6528], ["Zn", 0.1758, 0.9365, 0.7837], ["Zn", 0.2375, 0.7343, 0.4717], ["O", 0.1312, 0.5832, 0.8986], ["Al", 0.7137, 0.0509, 0.255], ["O", 0.9061, 0.6835, 0.9835], ["O", 0.6267, 0.483, 0.4648], ["O", 0.9466, 0.9302, 0.9504], ["Zn", 0.1323, 0.3022, 0.4693], ["Zn", 0.8173, 0.9974, 0.016], ["O", 0.3246, 0.6964, 0.1363], ["Zn", 0.6354, 0.2876, 0.1254], ["O", 0.5628, 0.6222, 0.999], ["Zn", 0.5175, 0.7887, 0.8993], ["O", 0.2546, 0.2284, 0.0776]]}, "structure_after_r2scan": {"lattice_angstrom": [[12.072, -0.019, -0.08], [-0.019, 11.678, -0.22], [-0.08, -0.22, 11.606]], "sites_fractional": [["O", 0.9127, 0.7908, 0.251], ["Zn", 0.0367, 0.3592, 0.6935], ["Zn", 0.2385, 0.1792, 0.8981], ["O", 0.8926, 0.6129, 0.399], ["Zn", 0.8416, 0.6282, 0.237], ["O", 0.151, 0.8104, 0.3308], ["Zn", 0.9801, 0.5474, 0.5161], ["O", 0.7215, 0.047, 0.9286], ["Zn", 0.38, 0.61, 0.0171], ["O", 0.8879, 0.8448, 0.501], ["O", 0.6678, 0.7604, 0.4032], ["Zn", 0.2353, 0.4517, 0.8472], ["O", 0.986, 0.1292, 0.9231], ["O", 0.3183, 0.0057, 0.7138], ["Zn", 0.3704, 0.4529, 0.6145], ["Zn", 0.875, 0.9223, 0.3481], ["O", 0.1275, 0.8214, 0.056], ["O", 0.2189, 0.2199, 0.3434], ["O", 0.0636, 0.9839, 0.678], ["Zn", 0.5681, 0.8617, 0.4716], ["O", 0.6642, 0.915, 0.6375], ["Zn", 0.4383, 0.0589, 0.8092], ["O", 0.09, 0.4657, 0.4313], ["Zn", 0.9964, 0.8363, 0.6257], ["O", 0.737, 0.0032, 0.3889], ["O", 0.7465, 0.5225, 0.8585], ["Zn", 0.232, 0.8258, 0.1814], ["Zn", 0.5445, 0.0956, 0.5666], ["Zn", 0.086, 0.9951, 0.0285], ["O", 0.212, 0.4421, 0.2338], ["O", 0.2998, 0.3971, 0.4818], ["Zn", 0.3361, 0.9107, 0.9721], ["Zn", 0.7691, 0.6528, 0.964], ["Zn", 0.123, 0.6293, 0.6907], ["Zn", 0.0725, 0.0841, 0.5516], ["Zn", 0.3121, 0.0985, 0.3924], ["O", 0.5106, 0.183, 0.0652], ["O", 0.3091, 0.7962, 0.6055], ["Zn", 0.5733, 0.5172, 0.837], ["Zn", 0.0485, 0.4434, 0.2723], ["O", 0.228, 0.0028, 0.4836], ["Zn", 0.6915, 0.0369, 0.763], ["Zn", 0.0095, 0.5359, 0.0178], ["Zn", 0.9447, 0.0281, 0.7858], ["O", 0.4358, 0.1108, 0.2976], ["Zn", 0.1401, 0.2139, 0.1896], ["O", 0.2659, 0.548, 0.7136], ["O", 0.9069, 0.3205, 0.8081], ["O", 0.6588, 0.4448, 0.1658], ["Al", 0.607, 0.5733, 0.117], ["O", 0.4887, 0.9399, 0.916], ["O", 0.3853, 0.2159, 0.8485], ["O", 0.9908, 0.0386, 0.4069], ["O", 0.7492, 0.6484, 0.6381], ["Zn", 0.9558, 0.13, 0.275], ["O", 0.941, 0.515, 0.1724], ["Al", 0.5352, 0.2199, 0.3355], ["Zn", 0.234, 0.5267, 0.3927], ["Zn", 0.4664, 0.9554, 0.2287], ["Zn", 0.4486, 0.3131, 0.9793], ["Zn", 0.2175, 0.4151, 0.0704], ["Al", 0.3311, 0.9413, 0.5795], ["Al", 0.015, 0.2763, 0.9013], ["O", 0.5913, 0.358, 0.9024], ["O", 0.6941, 0.7811, 0.8897], ["Zn", 0.3563, 0.6985, 0.7303], ["Zn", 0.6181, 0.3705, 0.5562], ["O", 0.5164, 0.6634, 0.7423], ["Zn", 0.1216, 0.9723, 0.3325], ["O", 0.0325, 0.366, 0.0226], ["O", 0.5607, 0.2287, 0.4843], ["Zn", 0.1888, 0.7135, 0.9428], ["Zn", 0.6392, 0.7918, 0.2445], ["O", 0.3478, 0.7465, 0.9017], ["O", 0.8292, 0.0882, 0.6774], ["O", 0.507, 0.423, 0.6877], ["Zn", 0.006, 0.7419, 0.385], ["Zn", 0.7567, 0.3641, 0.9041], ["Al", 0.4085, 0.6903, 0.2751], ["Zn", 0.5165, 0.282, 0.7676], ["O", 0.3317, 0.6487, 0.393], ["O", 0.0563, 0.2457, 0.5758], ["O", 0.0797, 0.7068, 0.5436], ["Zn", 0.9772, 0.7854, 0.8714], ["Zn", 0.8219, 0.5141, 0.7084], ["O", 0.9914, 0.5182, 0.6785], ["O", 0.4577, 0.9703, 0.5126], ["Zn", 0.5829, 0.0378, 0.0179], ["O", 0.6561, 0.1931, 0.2601], ["Zn", 0.8502, 0.1166, 0.022], ["O", 0.6234, 0.9563, 0.1709], ["O", 0.351, 0.4456, 0.9751], ["Zn", 0.8285, 0.246, 0.6698], ["Zn", 0.7886, 0.976, 0.5487], ["O", 0.1202, 0.7688, 0.7947], ["O", 0.5149, 0.6017, 0.2289], ["Zn", 0.899, 0.3535, 0.1282], ["O", 0.0921, 0.0511, 0.1891], ["Zn", 0.3242, 0.3446, 0.3113], ["O", 0.9961, 0.2823, 0.2426], ["O", 0.3342, 0.9645, 0.1338], ["Zn", 0.3656, 0.1349, 0.1287], ["O", 0.2099, 0.0138, 0.9222], ["O", 0.4786, 0.8201, 0.3093], ["Zn", 0.7372, 0.7927, 0.724], ["Zn", 0.9753, 0.798, 0.1051], ["Zn", 0.7877, 0.7045, 0.4885], ["O", 0.4755, 0.3436, 0.2845], ["O", 0.717, 0.6763, 0.1371], ["O", 0.8875, 0.8602, 0.7577], ["O", 0.8379, 0.0633, 0.1798], ["O", 0.5652, 0.1299, 0.7259], ["O", 0.789, 0.2746, 0.0378], ["O", 0.1419, 0.305, 0.8256], ["Zn", 0.5706, 0.476, 0.3194], ["Zn", 0.5901, 0.6077, 0.6063], ["O", 0.7634, 0.3775, 0.6239], ["Zn", 0.1872, 0.9308, 0.7727], ["Zn", 0.2262, 0.751, 0.4696], ["O", 0.1584, 0.554, 0.962], ["Al", 0.7119, 0.0563, 0.2518], ["O", 0.929, 0.6736, 0.981], ["O", 0.5871, 0.5086, 0.4774], ["O", 0.9357, 0.9149, 0.9918], ["Zn", 0.1536, 0.3137, 0.4725], ["Zn", 0.7855, 0.8985, 0.9513], ["O", 0.3288, 0.6994, 0.1489], ["Zn", 0.642, 0.286, 0.1194], ["O", 0.5425, 0.6109, 0.9853], ["Zn", 0.5302, 0.77, 0.8873], ["O", 0.25, 0.2353, 0.0709]]}, "run_times": ["r²SCAN and HSE06 on the channel's crystal in our DFT code (8 atoms): 8 s on 16 vCPUs (Intel Xeon).", "melt, quench and vibrations of the glass with PET-MAD, 6 runs (131 atoms): 2,830 to 7,394 s each on 4 vCPUs (AMD EPYC).", "r²SCAN relaxation of the glass in our DFT code, 6 runs (131 atoms): 247 to 919 s each on 16 vCPUs (AMD EPYC).", "levels of the glass in our DFT code, once with HSE06 and twice with dielectric-dependent PBE0, 6 runs (131 atoms): 426 to 666 s each on 16 vCPUs (AMD EPYC).", "melt and quench of the insulator on the channel with PET-MAD, 10 runs (309 atoms): 797 to 2,002 s each on 16 vCPUs (AMD EPYC, Intel Xeon).", "r²SCAN relaxation of the stack in our DFT code, 10 runs (405 atoms): 226 to 1,114 s each on 16 vCPUs (AMD EPYC, Intel Xeon)."]}